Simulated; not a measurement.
{"formula": "Ba2Fe2OS2F2", "space_group": "I4/mmm", "property": "band gap and magnetic moments under pressure", "method": {"name": "r²SCAN, from cells of slightly less and more volume with the shape and atoms relaxed, at 0 K", "program": "dft", "known_error": "In our tests of r²SCAN on nine mostly stiff crystals without moments, the gap's dE/d ln V was on average 1.0 eV from the measured one and its dE/dP 7 meV per GPa, though a soft crystal's error per GPa can be many times that, and those tests say nothing of a magnet's slopes."}, "notes": ["The remaining notes are on the crystal's structure and ground state.", "r²SCAN can choose the wrong magnetic order, or give one to a crystal that really has none.", "r²SCAN puts the magnetic metals Cr, Fe and Co too low in energy beside many of their compounds, so this crystal's energy above the hull may be too high."], "caution": "Some of these results are doubtful; see the notes after them.", "values": {"gap_slope_with_pressure_meV_per_GPa": -7.1, "gap_slope_with_log_volume_eV": 0.52, "least_direct_gap_slope_with_log_volume_eV": 0.52, "log_moment_slope_with_log_volume": 0.11, "hydrostatic_bulk_modulus_GPa": 73.5}, "structure": {"cell": {"a": 4.106, "c": 19.222}, "sites": [["Ba", "4e", 0, 0, 0.1659], ["Fe", "4c", 0, 0.5, 0], ["O", "2a", 0, 0, 0], ["S", "4e", 0, 0, 0.4147], ["F", "4d", 0, 0.5, 0.25]], "relaxed_in": "r²SCAN", "starting_structure": "a measured one from the Crystallography Open Database"}, "ground_state": {"method": "r²SCAN", "program": "dft", "energy_above_hull_meV_per_atom": 39, "band_gap_eV": 0.73, "magnetic_order": "antiferromagnetic"}, "notes_on_the_results": {"notes": ["With 2% less and more volume (steps of 0.02 in ln V), and the shape and atoms relaxed, in the same magnetic order, the pressure changes by +1.53 and −1.41 GPa, which is a bulk modulus of 73.5 GPa. Each 1% of volume changes a by 0.24% and c by 0.52%.", "The r²SCAN gap changes by −10 meV when squeezed and by +11 meV when stretched, so dE/d ln V is 0.52 eV and dE/dP is −7.1 meV per GPa.", "The gap stays direct, so the least direct gap has nearly the same slope.", "The integral of the spin density's size, which is 0.83 μB per atom, changes by −0.22% when squeezed and by +0.21% when stretched, so d ln m/d ln V is 0.11.", "A slope of under 1 eV in the volume is within the method's error, so even its sign is unsure.", "The remaining notes are on the crystal's structure and ground state.", "Without a U, the gap in r²SCAN of a compound with moments on an open d shell can be several times too narrow."]}, "run_times": {"this_property": ["r²SCAN relaxation in a fixed cell, 7 runs (36 atoms, 75 k-points, spin-polarised): from 60 s (2 steps) to 2.6 min (4 steps) on 16 vCPUs (AMD EPYC), summing to 13 min.", "r²SCAN single point with band energies, 3 runs (36 atoms, 75 k-points, bands at 26 k-points, spin-polarised): 43 to 63 s each on 16 vCPUs (AMD EPYC), summing to 2.6 min.", "Together these used 4.2 vCPU-hours."]}}